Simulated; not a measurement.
{"formula": "Pt3AgZn2", "space_group": "P4/mmm", "property": "surface energy and work function", "of": {"face": "(0 0 1)", "terminations": ["Pt, with Zn at 1.68 Å beneath it as cut", "Ag, with Pt at 2.06 Å beneath it as cut"]}, "method": {"name": "r²SCAN on a slab", "program": "dft", "known_error": "In our r²SCAN tests, work functions were 0.2 eV too low on average and up to 0.7 (37 faces of 16 crystals), and five elements' mean surface energies within 21% of measurement; compounds' are untested."}, "notes": ["The surface stress is rough: in our test on one face of a metal, it went from 0.8 to 1.9 N/m with the mesh and the thickness.", "The cut breaks 49.4 Pt–Ag (2.88 Å) bonds per nm², for the two new faces together.", "The slab's two sides differ, so its energy and stress are their means, and any pair of numbers is in the order of the terminations.", "The slab is bare and stoichiometric. A learned potential (PET-OMat) chose its cut and starting positions, from which r²SCAN relaxed it, with its middle held. A reconstruction may have been missed, and no other thickness was tried.", "The values leave out spin–orbit coupling."], "values": {"mean_surface_energy_J_per_m2": 1.44, "work_function_eV": [5.54, 4.39], "mean_tensile_surface_stress_averaged_over_directions_N_per_m": 2.0, "outer_atoms_move_out_from_slab_middle_A": [{"Pt": 0.0}, {"Ag": -0.04}]}, "structure": {"cell": {"a": 2.846, "c": 10.987}, "sites": [["Pt", "1a", 0, 0, 0], ["Pt", "2g", 0, 0, 0.3125], ["Ag", "1d", 0.5, 0.5, 0.5], ["Zn", "2h", 0.5, 0.5, 0.1597]], "relaxed_in": "r²SCAN", "starting_structure": "a calculated one from the Alexandria database", "slab": {"atoms": 6, "thickness_A": 11.0, "surface_cell": {"a": 2.85, "b": 2.85, "gamma": 90.0}}}, "ground_state": {"method": "r²SCAN", "program": "dft", "energy_above_hull_meV_per_atom": 10, "magnetic_order": "none"}, "run_times": {"this_property": ["The learned potential PET-OMat, first guess at the structure, which DFT may not use (6 atoms): 9 s on 4 vCPUs (AMD EPYC).", "The learned potential PET-OMat, screening and relaxations of candidate slabs, 3 runs (at most 112 atoms): from 15 s (1 face) to 3.6 min (14 faces) on 16 vCPUs (AMD EPYC), summing to 4.9 min.", "r²SCAN relaxation in a fixed cell, 2 runs (cell with vacuum): 23 s (30 atoms, 39 k-points, 5 steps) and 50 s (60 atoms, 26 k-points, 4 steps) on 16 vCPUs (AMD EPYC).", "r²SCAN relaxation in a fixed cell (6 atoms, 169 k-points, cell with vacuum, 4 steps): 15 s on 4 vCPUs (Intel Xeon).", "r²SCAN single point, 3 runs: from 36 s (12 atoms, 1,311 k-points) to 93 s (60 atoms, 57 k-points, cell with vacuum) on 16 vCPUs, summing to 2.8 min.", "r²SCAN single point, 3 runs (6 atoms): from 26 s (361 k-points, cell with vacuum) to 69 s (2,204 k-points) on 4 vCPUs (Intel Xeon), summing to 2.0 min.", "Together these used 2.5 vCPU-hours.", "These runs were for 3 cuts of its faces together."]}}